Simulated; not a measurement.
{"formula": "ZnInON", "space_group": "Pca2_1", "property": "relaxed structure and formation energy", "method": {"name": "r²SCAN", "program": "dft", "known_error": "On compounds other than oxides and halides in our tests, it missed measured formation enthalpies by 0.06 eV per atom and volumes by 1.6% on average. Its competing phases and elements may have used any of our builds. Put on one zero, their energies agreed within 0.13 meV per atom in nine of ten, but about one magnetic run in fifty ended in another state."}, "notes": ["A learned potential took the relaxation's first steps, and DFT finished it. No distortion of lower symmetry was looked for, except any that an order of spins or orbitals brings, so the crystal may be unstable against one.", "The hull is built from a list of measured and predicted phases of these elements, in the same method. Most of those were relaxed by a learned potential and then loosely by DFT, which in a few left the potential's cell as it was.", "Our list of phases has no other structure of this formula, so none was compared.", "The gap of an oxide of Zn, Cd, In or tetravalent Sn in r²SCAN is often half the real one."], "caution": "Some of these results are doubtful; see the notes after them.", "structure": {"cell": {"a": 5.875, "b": 6.817, "c": 5.464}, "sites": [["Zn", "4a", 0.0842, 0.1222, 0], ["In", "4a", 0.0801, 0.6324, 0.0019], ["O", "4a", 0.0925, 0.1096, 0.6263], ["N", "4a", 0.0721, 0.6387, 0.6116]], "relaxed_in": "r²SCAN", "before_relaxation": {"source": "a calculated one from the Open Quantum Materials Database", "space_group": "Pca2_1", "cell": {"a": 5.9, "b": 6.862, "c": 5.499}, "sites": [["Zn", "4a", 0.085, 0.1231, 0], ["In", "4a", 0.0815, 0.6315, 0.0021], ["O", "4a", 0.0907, 0.1101, 0.626], ["N", "4a", 0.0712, 0.6383, 0.6129]]}}, "values": {"formation_energy_eV_per_atom": -0.835, "energy_above_hull_meV_per_atom": 33, "cohesive_energy_eV_per_atom": 3.71, "band_gap_eV": 0.52, "gap_is_direct": true, "least_direct_gap_eV": 0.52, "density_g_per_cm3": 6.38, "volume_Å3_per_atom": 13.68, "magnetic_order": "none", "dimensions_of_bonding": 3, "is_polar": true, "nearest_neighbours_Å": {"Zn–N": 1.97, "Zn–O": 2.01, "In–N": 2.13}, "neighbours": {"Zn": "1 N at 1.97 Å and 3 O (1 at 2.01, 1 at 2.02 and 1 at 2.04 Å) [ZnNO₃ tetrahedron]", "In": "3 N (2 at 2.13 and 1 at 2.14 Å) and 1 O at 2.14 Å [InN₃O tetrahedron, angles 107 to 115°]", "O": "3 Zn (1 at 2.01, 1 at 2.02 and 1 at 2.04 Å) and 1 In at 2.14 Å", "N": "1 Zn at 1.97 Å and 3 In (2 at 2.13 and 1 at 2.14 Å)"}, "shortest_distances_of_other_pairs_Å": {"Zn–In": 3.34, "Zn–Zn": 3.35, "In–In": 3.38}, "lowest_mixture_of_other_formulas": [{"formula": "InN", "space_group": "P6_3mc", "share_of_atoms": 0.5, "formation_energy_eV_per_atom": -0.1, "structure_is_from": "the Materials Project"}, {"formula": "ZnO", "space_group": "P6_3mc", "share_of_atoms": 0.5, "formation_energy_eV_per_atom": -1.636, "structure_is_from": "the Materials Project"}], "energy_above_that_mixture_meV_per_atom": 33}, "notes_on_the_results": {"notes": ["With a gap as narrow as this crystal's, r²SCAN can put the wrong valley lowest, as it does in Ge.", "Through its 3 O and 1 N, Zn shares corners with 6 Zn (Zn–O–Zn 111 to 114°) and 6 In. Through its 1 O and 3 N, In shares corners with 6 Zn and 6 In (In–N–In 105 to 108°).", "The formation energy is relative to hcp Zn, tetragonal In, O₂ molecules and N₂ molecules.", "No moments survive from a start with parallel spins.", "The band gap is direct, at Γ."]}, "run_times": {"relaxation_and_ground_state": ["The learned potential PET-MAD, first guess at the structure, which DFT may not use (16 atoms): 11 s on 4 vCPUs (AMD EPYC).", "r²SCAN single point, 3 runs (16 atoms): from 23 s (200 k-points) to 41 s (256 k-points) on 4 vCPUs (Intel Xeon), summing to 91 s.", "r²SCAN relaxation (16 atoms, 96 k-points, 4 steps): 15 s on 4 vCPUs (AMD EPYC 9R45).", "r²SCAN single point with band energies, 2 runs (16 atoms, 120 k-points): 35 s (bands at 4 k-points) and 37 s (bands at 120 k-points) on 4 vCPUs.", "Together these used 13 vCPU-minutes."]}}